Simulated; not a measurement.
{"formula": "Zr3VIn2C2", "space_group": "P3m1", "property": "magnetic ground state among collinear orders", "method": {"name": "r²SCAN", "program": "dft", "known_error": "On metals of V to Ni other than oxides and halides in our tests, it told rightly whether a magnet has a net moment or is an antiferromagnet in 82 of 96, made strong magnets' net moments 14% too large on average, and gave moments to 13 of 22 that have no magnetic order. Its competing phases and elements may have used any of our builds. Put on one zero, their energies agreed within 0.13 meV per atom in nine of ten, but about one magnetic run in fifty ended in another state."}, "notes": ["The moments are spins alone, and a site's is that within a sphere whose radius is about 0.4 of its atom's shortest bond.", "A label such as Zr1 counts that element's sites, in the structure's order.", "Plain r²SCAN's moments in the antiferromagnetic metals that we tested were about right where the measured ones are large, but 1 to 2 μB too high where those are about 2 μB or less. Plain r²SCAN also gives moments, small or large, to many metals that have no magnetic order."], "caution": "Some of these results are doubtful; see the notes after them.", "values": {"magnetic_order": "antiferromagnetic", "kind_of_order_is_decided_in_this_method": true, "net_moment_μB_per_formula_unit": 0.0, "site_moments_μB": {"Zr1": [0.03, -0.03], "V": [0.93, -0.93], "C2": [0.04, -0.04]}, "list_of_orders": [{"order": "the ground state's order (spins opposed in 2/3 of the V–V pairs at 3.29 Å, 2/3 at 5.70 Å and all at 14.62 Å)", "energy_meV_per_magnetic_atom": -6.7}, {"order": "spins opposed in 2/3 of the V–V pairs at 3.29 Å, 2/3 at 5.70 Å and none at 14.62 Å", "energy_meV_per_magnetic_atom": -3.4}, {"order": "spins opposed in none of the V–V pairs at 3.29 Å, none at 5.70 Å and all at 14.62 Å (0.7 μB on V)", "energy_meV_per_magnetic_atom": -2.5}, {"order": "parallel spins (0.7 μB on V)", "energy_meV_per_magnetic_atom": 0}]}, "structure": {"cell": {"a": 3.303, "c": 14.6}, "sites": [["Zr", "1a", 0, 0, 0], ["Zr", "1a", 0, 0, 0.3486], ["Zr", "1b", "1/3", "2/3", 0.5206], ["V", "1b", "1/3", "2/3", 0.85], ["In", "1a", 0, 0, 0.6939], ["In", "1b", "1/3", "2/3", 0.1746], ["C", "1c", "2/3", "1/3", 0.434], ["C", "1c", "2/3", "1/3", 0.9147]], "relaxed_in": "r²SCAN", "starting_structure": "a calculated one from the Open Quantum Materials Database"}, "ground_state": {"method": "r²SCAN", "program": "dft", "energy_above_hull_meV_per_atom": 56}, "notes_on_the_results": {"notes": ["By their coarse meshes of k-points, the list's energies can be several meV off.", "Spins are opposed in 2/3 of the V–V pairs at 3.30 Å. The spins form alternating (011) layers, 2.8 Å apart.", "This is the lowest state found from seven collinear starts. The list's distances and energies, per V, are from rougher runs with fewer k-points, on the structure relaxed from parallel spins. With the two compared states relaxed and with the full k-points, this state lies 10.5 meV per V below parallel spins. The list leaves out further states, from +0.3 up.", "In its magnetic order, a distortion strains the crystal by up to 0.2% and shifts atoms by up to 0.01 Å, which is averaged out in the structure that is given."]}}